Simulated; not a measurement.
{"formula": "PtAlSe4", "space_group": "P2/m", "property": "orbital make-up of the electronic states", "method": {"name": "r²SCAN+rVV10, with Löwdin's projections of the states", "program": "our DFT code", "known_error": "In our tests on 61 crystals, our DFT code and VASP agreed within 0.05 eV on a centre and 1 point on a share nine times in ten, but another choice of orbitals often changes a share by 10 to 60% of itself, and typically moves a centre by 0.1 eV, or by 0.3 for an early metal's d and 0.7 for a metal's p."}, "notes": ["Our DFT code projects the states on free atoms' orbitals, made orthogonal by Löwdin's method, and our own script averages over energy, so counts and shares are approximate.", "A shell's centre is the mean energy of the middle 80% of its filled states, over all its element's atoms, and its marks are the means around their 10% and 90% points. Its count includes its share of the bonds, so a formally empty shell has one too.", "Energies are from the Fermi level, and states are counted down to −12 eV, or −17 for Al 3p and Se 4p. A shell may have gaps between its marks, so its centre is a mean and needn't be a level. Weight in a distant band can pull a mark far out, and the centre too.", "Densities of states are of both spins, and are converged to about 5%, except beside narrow peaks and in dips. Those at the Fermi level are averaged over about 0.1 eV, so beside a steep edge they take in its tail.", "The rest of the states lies in shells that aren't named, such as most elements' outer s, or in no orbital, as between the atoms. Most metals' empty p shells aren't projected on, so their neighbours' counts and shares take in part of that weight.", "These states are calculated without spin–orbit coupling, which would split Pt 5d and Se 4p."], "values": {"filled_shells": {"Pt 5d": {"electrons_per_atom": 8.4, "centre_eV": -3.97, "lower_mark_eV": -5.7, "upper_mark_eV": -1.7}, "Al 3p": {"electrons_per_atom": 1.8, "centre_eV": null, "lower_mark_eV": null, "upper_mark_eV": -1.4}, "Se 4p": {"electrons_per_atom": 4.3, "centre_eV": -3.03, "lower_mark_eV": -5.9, "upper_mark_eV": -0.7}}, "states_at_the_fermi_level_per_eV_per_atom": 0.17, "mean_states_per_eV_per_atom_in_ranges_from_the_fermi_level": {"−1.5 to 0 eV": 0.63, "−0.3 to 0 eV": 0.23, "0 to 0.3 eV": 0.15, "0 to 1.5 eV": 0.22}, "shares_at_the_fermi_level_percent": {"Se 4p": 87, "Pt 5d": 6, "Al 3p": 3, "the rest": 5}, "states_at_the_fermi_level_per_eV_per_atom_of_its_element": {"Pt 5d": 0.059, "Al 3p": 0.027, "Se 4p": 0.22}}, "structure": {"cell": {"a": 6.226, "b": 3.811, "c": 6.443, "beta": 121.41}, "sites": [["Pt", "1a", 0, 0, 0], ["Al", "1e", 0.5, 0.5, 0], ["Se", "2m", 0.4686, 0, 0.2465], ["Se", "2n", 0.0272, 0.5, 0.7599]], "relaxed_in": "r²SCAN+rVV10", "starting_structure": "a calculated one from the Alexandria database"}, "ground_state": {"method": "r²SCAN+rVV10", "program": "our DFT code", "energy_above_hull_meV_per_atom": 63, "magnetic_order": "none"}, "notes_on_the_results": {"notes": ["Part of Al 3p lies far down, among the s bands, which pull its lower mark down to −13.8 eV, and can pull its centre too, which comes out at −6.93 eV, so neither is given as a value.", "Within 1.5 eV of the Fermi level the density of states, per eV and atom and averaged over about 0.1 eV, is highest (0.82) at −1.30 eV. Within 1.5 eV of the Fermi level it is lowest (0.15) at +0.30 eV."]}, "run_times": {"this_property": ["Our DFT code, r²SCAN+rVV10 single point with density of states (6 atoms, 441 k-points, 2,448-point k-mesh for the density of states): 21 s on 16 vCPUs (AMD EPYC)."]}}